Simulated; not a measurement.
{"formula": "MgZn4Te5", "space_group": "P3m1", "property": "electric field gradients and quadrupole couplings", "method": {"name": "r²SCAN+rVV10", "program": "dft", "known_error": "In our tests on 74 crystals, 83 quadrupole couplings of various elements lay typically 10% from the measured ones, and within 25% four times in five, though small ones can be far off."}, "notes": ["The gradients are for atoms at rest. Vzz is the tensor's principal value of largest size. A coupling is the size of eQVzz/h, for the isotope's tabulated quadrupole moment Q (Stone, IAEA, INDC(NDS)-0833, 2021). A site's number counts its element's sites in the structure's order.", "Spin–orbit coupling is left out, which can move the gradients at and beside Te. In our tests it moved some heavy elements' by next to nothing, and Bi's in Bi₂Se₃ by over half.", "The remaining notes are on the crystal's structure and ground state.", "The gap in r²SCAN+rVV10 is typically 20 to 30% too narrow, by our tests.", "With spin–orbit coupling a gap in r²SCAN+rVV10 is usually too narrow, so it needn't be nearer the real one than the gap without."], "caution": "The crystal's structure or ground state is in some doubt; see the notes after the results.", "structure": {"cell": {"a": 4.33, "c": 35.871}, "sites": [["Mg", "1a", 0, 0, 0], ["Mg", "1a", 0, 0, 0.206], ["Zn", "1a", 0, 0, 0.4065], ["Zn", "1a", 0, 0, 0.6025], ["Zn", "1a", 0, 0, 0.7985], ["Zn", "1b", "1/3", "2/3", 0.1025], ["Zn", "1b", "1/3", "2/3", 0.3086], ["Zn", "1b", "1/3", "2/3", 0.5045], ["Zn", "1b", "1/3", "2/3", 0.7005], ["Zn", "1b", "1/3", "2/3", 0.8964], ["Te", "1a", 0, 0, 0.0778], ["Te", "1a", 0, 0, 0.2838], ["Te", "1a", 0, 0, 0.4801], ["Te", "1a", 0, 0, 0.6761], ["Te", "1a", 0, 0, 0.8721], ["Te", "1b", "1/3", "2/3", 0.1759], ["Te", "1b", "1/3", "2/3", 0.3821], ["Te", "1b", "1/3", "2/3", 0.5781], ["Te", "1b", "1/3", "2/3", 0.7741], ["Te", "1b", "1/3", "2/3", 0.9699]], "relaxed_in": "r²SCAN+rVV10", "starting_structure": "a calculated one from the Alexandria database"}, "values": {"sites": {"Mg1": {"Vzz_1e21_V_per_m2": -0.015, "asymmetry": 0.0, "isotope": "25Mg", "quadrupole_coupling_size_MHz": 0.07, "highest_NQR_line_MHz": 0.021}, "Mg2": {"Vzz_1e21_V_per_m2": 0.0}, "Zn1": {"Vzz_1e21_V_per_m2": -0.159, "asymmetry": 0.0, "Vzz_axis": "along c (towards a neighbouring Te)", "isotope": "67Zn", "quadrupole_coupling_size_MHz": 0.469, "highest_NQR_line_MHz": 0.141}, "Zn2": {"Vzz_1e21_V_per_m2": -0.17, "asymmetry": 0.0, "Vzz_axis": "along c (towards a neighbouring Te)", "isotope": "67Zn", "quadrupole_coupling_size_MHz": 0.502, "highest_NQR_line_MHz": 0.15}, "Zn3": {"Vzz_1e21_V_per_m2": -0.199, "asymmetry": 0.0, "Vzz_axis": "along c (towards a neighbouring Te)", "isotope": "67Zn", "quadrupole_coupling_size_MHz": 0.586, "highest_NQR_line_MHz": 0.176}, "Zn4": {"Vzz_1e21_V_per_m2": -0.03, "asymmetry": 0.0, "Vzz_axis": "along c (towards a neighbouring Te)", "isotope": "67Zn", "quadrupole_coupling_size_MHz": 0.089, "highest_NQR_line_MHz": 0.027}, "Zn5": {"Vzz_1e21_V_per_m2": -0.44, "asymmetry": 0.0, "Vzz_axis": "along c (towards a neighbouring Te)", "isotope": "67Zn", "quadrupole_coupling_size_MHz": 1.29, "highest_NQR_line_MHz": 0.386}, "Zn6": {"Vzz_1e21_V_per_m2": -0.172, "asymmetry": 0.0, "Vzz_axis": "along c (towards a neighbouring Te)", "isotope": "67Zn", "quadrupole_coupling_size_MHz": 0.506, "highest_NQR_line_MHz": 0.152}, "Zn7": {"Vzz_1e21_V_per_m2": -0.171, "asymmetry": 0.0, "Vzz_axis": "along c (towards a neighbouring Te)", "isotope": "67Zn", "quadrupole_coupling_size_MHz": 0.504, "highest_NQR_line_MHz": 0.151}, "Zn8": {"Vzz_1e21_V_per_m2": 0.25, "asymmetry": 0.0, "Vzz_axis": "along c (towards a neighbouring Te)", "isotope": "67Zn", "quadrupole_coupling_size_MHz": 0.727, "highest_NQR_line_MHz": 0.218}, "Te1": {"Vzz_1e21_V_per_m2": -9.02, "asymmetry": 0.0}, "Te2": {"Vzz_1e21_V_per_m2": -8.81, "asymmetry": 0.0}, "Te3": {"Vzz_1e21_V_per_m2": -0.09, "asymmetry": 0.0}, "Te4": {"Vzz_1e21_V_per_m2": -0.081, "asymmetry": 0.0}, "Te5": {"Vzz_1e21_V_per_m2": -0.26, "asymmetry": 0.0}, "Te6": {"Vzz_1e21_V_per_m2": 17.3, "asymmetry": 0.0}, "Te7": {"Vzz_1e21_V_per_m2": -0.164, "asymmetry": 0.0}, "Te8": {"Vzz_1e21_V_per_m2": -0.097, "asymmetry": 0.0}, "Te9": {"Vzz_1e21_V_per_m2": -0.072, "asymmetry": 0.0}, "Te10": {"Vzz_1e21_V_per_m2": 17.3, "asymmetry": 0.0}}}, "ground_state": {"method": "r²SCAN+rVV10", "program": "dft", "energy_above_hull_meV_per_atom": 17, "magnetic_order": "none"}, "notes_on_the_results": {"notes": ["At Mg2, Vzz is under 0.005 in size, and is counted as zero.", "The remaining notes are on the crystal's structure and ground state.", "The ground state's band edges weren't searched for again with spin–orbit coupling, so its gap with that may be too wide."]}, "run_times": {"this_property": ["r²SCAN+rVV10 single point with electric field gradients (20 atoms, 144 k-points): 35 s on 16 vCPUs (AMD EPYC)."]}}